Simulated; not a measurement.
{"formula": "Cu2AlBSe4", "space_group": "I-4", "property": "point defect", "of": {"defect": "interstitial H"}, "method": {"name": "r²SCAN supercell at one k-point, searched from several starting structures in PBEsol, corrected for its size, and set against HSE06's band edges", "program": "VASP 6.6.1, with our DFT code for the band edges and the permittivity, and pydefect 0.10.1 for the correction", "known_error": "Hydrogen's levels were 0.07 eV from measured ones on average in eight semiconductors; formation energies were 0.5 eV off for Schottky and Frenkel pairs, nearly all in halides, and a like calculation of neutral oxygen vacancies was 0.8 eV off."}, "notes": ["Charges from +1 to −1 were calculated, in a supercell of 48 atoms whose images lie 10.0 Å apart. There, at one mean-value k-point, away from Γ, VASP relaxed eleven defect structures with PBEsol, and then, with r²SCAN, the best at each charge that the defect held. A relaxation stops, often at its first step in the second functional, once it is predicted to gain under 4 meV more in the first or 8 meV in the second, and that gain is counted. One that runs out of steps may have up to 50 meV left. The size correction (after Kumagai and Oba) uses a static permittivity of 9.5.", "Only its likeliest places were calculated, so a lower one may have been missed. Only the nearest neighbours are listed, so longer bonds may be left out. HSE06 often makes so wide a gap too narrow, by a few tenths of an eV or, in the widest, by over 2 eV, so levels may lie further from one edge or both than is given, and one just inside the true gap may be missed. The edges' error also passes into the formation energies of charged states, and of those with a shallow or localised carrier.", "The remaining notes are on the crystal's structure and ground state.", "r²SCAN puts Cu's and Ag's filled d levels too high, so such a compound's gap is typically 0.6 to 1.1 eV too narrow, and can close."], "structure": {"cell": {"a": 5.424, "c": 10.442}, "sites": [["Cu", "2a", 0, 0, 0], ["Cu", "2c", 0, 0.5, 0.25], ["Al", "2b", 0, 0, 0.5], ["B", "2d", 0, 0.5, 0.75], ["Se", "8g", 0.222, 0.2754, 0.8645]], "relaxed_in": "r²SCAN", "starting_structure": "a calculated one from the Open Quantum Materials Database"}, "values": {"host_band_gap_eV": 2.64, "stable_charges": [1, -1], "transition_levels": [{"charges": "+1/-1", "above_valence_band_eV": 0.62, "below_conduction_band_eV": 2.02}], "formation_energy_with_fermi_level_at_valence_band_top_eV": {"+1": 1.23, "0": 2.0, "-1": 2.47}, "formation_energy_with_fermi_level_in_mid_gap_eV": 1.15, "growth_for_these_energies": {"favours_the_defect": "most", "chemical_potentials_from_elements_at_0_K_eV": {"H": -0.71}, "in_equilibrium_with": ["H₂ gas at 1000 K and 1 bar"]}, "capture_of_a_carrier": {"charge_before": 1, "captures": "electron", "zero_phonon_line_eV": 1.86, "relaxation_energy_eV": 1.66, "mean_phonon_energy_meV": null, "huang_rhys_factor": null, "classical_barrier_to_nonradiative_capture_eV": null, "emission_peak_if_radiative_eV": null, "emission_width_at_300_K_eV": null}}, "ground_state": {"method": "r²SCAN", "program": "our DFT code", "energy_above_hull_meV_per_atom": 35, "magnetic_order": "none"}, "notes_on_the_results": {"notes": ["Aligned by the mean electrostatic potential, HSE06's valence-band top lies 0.63 eV below r²SCAN's, and its conduction-band bottom 0.16 eV above r²SCAN's, whose gap is 1.84 eV with the supercell's settings. Unless it is said below, a deep level stays put while those edges move, so its depth changes by that edge's shift.", "The level (+1/−1) takes more than one electron at once (negative U), and there the charge 0 lies 0.16 eV higher.", "At a charge of +1, it has 1 Se at 1.54 Å and 1 Cu at 1.78 Å. At a charge of −1, it has 1 B at 1.19 Å, and one B atom has moved 1.1 Å towards it.", "At a charge of +1 the defect can capture an electron from the conduction-band bottom, which frees 1.86 eV. The atoms then rearrange, by 9.5 amu^½ Å in mass-weighted distance, and give 1.66 eV to phonons, so the emission peaks at 0.21 eV. Of that relaxation, 0.04 eV is the correction for the cell's size, mostly for the ions' polarisation beyond it. The motion and its forces are only those within the cell. An atom moves by 1.5 Å or more, so that distance is too long if a like site lies nearer. By the forces that set off that motion, the phonons' mean energy is 58 meV, and so the Huang–Rhys factor is 29. That makes the band 0.73 eV wide at half its height in the cold, and 0.81 eV at 300 K. The two states' parabolas cross 0.01 eV up, which is the classical barrier to capture without light. Any error in HSE06's gap passes into these energies. This capture is at the level (+1/0), 0.77 eV above the valence-band top and 1.86 eV below the conduction-band bottom. That isn't among the levels above, since the state at a charge of 0 misses being stable by 0.16 eV where it comes nearest. In that state, with one unpaired electron and 49% of the atoms' spin on two Cu, it has 2 Cu at 1.71 to 1.77 Å and 1 Al at 1.99 Å. One pair of parabolas doesn't describe so long a move, so the phonons' energy, the Huang–Rhys factor and the barrier can't be trusted. By these energies so much of what the capture frees goes to phonons that it would hardly give light, so its peak and width are only for information. In our tests in GaN, this method's emission peaks were 0.15 to 0.9 eV too low.", "H₂ is taken as no richer than at 1000 K and 1 bar, and all else is at 0 K. With the Fermi level less than 0.17 eV below the conduction-band bottom its energy is below zero, so it would form until it had pushed the Fermi level back."]}, "run_times": {"this_property": ["Our DFT code, r²SCAN single point (8 atoms, 75 k-points): 7 s on 4 vCPUs (AMD EPYC).", "Our DFT code, HSE06 single point with band energies (8 atoms, 75 k-points, bands at 3 k-points): 53 s on 16 vCPUs (AMD EPYC).", "Our DFT code, r²SCAN single point with band energies (8 atoms, 128 k-points, bands at 4 k-points): 8 s on 4 vCPUs (AMD EPYC).", "Our DFT code, r²SCAN DFPT Γ-point phonons, permittivity and Born charges with their ground state (8 atoms, 5×5×5 k-mesh, further k-points of its own for the field's response): 35 s on 16 vCPUs (AMD EPYC).", "pydefect, finite-size charge corrections, 17 runs: 2 to 3 s each on 4 vCPUs (AMD EPYC), summing to 35 s.", "Its runs, timed or not, include those on the perfect crystal, and any on an element, but not those behind its hull of competing phases."]}}